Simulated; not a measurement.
{"formula": "Sr2Ni2Ag", "space_group": "Immm", "property": "optical response and colour of a metal", "method": {"name": "r²SCAN", "program": "dft", "known_error": "In our tests on 21 metals, its reflectance near 633 nm missed the measured one by 4 percentage points in the median, but by 19 to 28 in copper, TiN and AuAl₂, and in an earlier test by 38 in VN."}, "notes": ["The spectrum is that of independent particles, without local fields or spin–orbit coupling. The free electrons' damping isn't calculated, but taken as 0.1 eV. The transitions between bands are smeared by 0.1 eV, and their lifetimes, which would smooth peaks and dips, are left out.", "A reflectance is a flat surface's at normal incidence, and the colour is that of its mirror reflection in daylight. They and ε are means over polarisations. The film is free-standing and has that mean ε, and the sunlight is AM1.5G. The sphere is far smaller than the wavelength, and a value for a range is a mean over photon energy. The dip is the lowest clear local minimum from 390 to 750 nm, and its place is only rough.", "r²SCAN puts the filled d bands of Ag too high, so any transitions from them begin too low, in a true metal by some tenths of an eV.", "The lowest plasmon is taken as the first energy at which ε₁ rises through zero with an ε₂ under 2, or under 5 if that zero is sharp. The strongest peak of energy loss can lie far higher."], "structure": {"cell": {"a": 4.495, "b": 5.38, "c": 9.141}, "sites": [["Sr", "4i", 0, 0, 0.3008], ["Ni", "4g", 0, 0.274, 0], ["Ag", "2b", 0, 0.5, 0.5]], "relaxed_in": "r²SCAN", "starting_structure": "a guess, made by putting other elements into a structure that a learned potential had relaxed, and scaling its cell"}, "values": {"unscreened_plasma_energy_of_free_electrons_eV": 3.59, "least_unscreened_plasma_energy_over_polarisations_eV": 3.11, "polarisation_of_plasmon_and_onset": "along b", "lowest_plasmon_eV": 7.16, "interband_onset_eV": null, "reflectance_percent": {"450 nm": 51, "550 nm": 49, "633 nm": 52, "650 nm": 52}, "permittivity_at_633_nm": {"ε1": -1.4, "ε2": 16}, "dip_in_reflectance": {"wavelength_nm": 560, "reflectance_percent": 49}, "interband_ε2": {"0.5 eV": 34, "0.75 eV": 25, "1 eV": 23, "1.25 eV": 22, "1.5 eV": 19, "2 eV": 15, "3 eV": 9.5, "5 eV": 2.4}, "plasmonic_quality_−ε1/ε2_at_633_nm": 0.08, "colour_CIELAB": {"L*": 76, "a*": 2, "b*": -1, "C*": 2}, "sunlight_absorbed_by_an_opaque_piece_percent": 46, "daylight_through_a_10_nm_film_percent": 31, "width_of_hyperbolic_range_eV": 0.0, "absorption_of_a_small_sphere_in_water_um2_per_um3": {"400 to 700 nm": 18, "700 to 1350 nm": 6.7}, "mean_interband_ε2_from_800_to_2500_nm": 24}, "ground_state": {"method": "r²SCAN", "program": "dft", "energy_above_hull_meV_per_atom": 139, "magnetic_order": "none"}, "notes_on_the_results": {"notes": ["The free electrons' plasma energy is 3.59 eV (3.3 along a, 4.2 along b and 3.1 along c). The plasmon is given for light polarised along b, where the crystal conducts best. With the transitions between bands, the lowest plasmon lies at 7.16 eV, where that polarisation's ε₁ rises through zero and ε₂, with the free electrons' part, is 1.6. By axis, the lowest plasmons are: 5.78 eV (a zero at 0.63 eV is too damped) along a, 7.16 eV along b and none under 8 eV (a zero at 0.90 eV is too damped) along c.", "For light polarised along b, the ε₂ of the transitions between bands is already over 1 at 0.3 eV, the lowest energy that is looked at, so no onset is given. A clear window, in which it stays under 1 just above the plasmon, is looked for only where the plasmon lies under 5 eV.", "At 633 nm, by axis, ε is −0.85 + 17i along a, −5.3 + 17i along b and 2.1 + 15i along c. Depending on the polarisation, it reflects 52% along a, 58% along b and 47% along c, a contrast of 11 points.", "Between 0.5 and 5 eV, a small sphere of it in water absorbs with its most prominent peak at 4.67 eV, where its cross-section for each volume is 155 μm² per μm³ and ε is −2.5 + 2.4i for the polarisation that absorbs most. The sphere's plasmon needs ε₁ near −3.5 and a small ε₂.", "From 0.63 eV to 3.39 eV, ε₁ is negative for one polarisation and positive for another, and that is the widest of several such stretches. But to count as hyperbolic it has to be larger in size than ε₂ in both, and no such range is 0.05 eV wide. Within that stretch it comes nearest at 2.82 eV, where ε is −9.1 + 12i along a, −5.5 + 8.7i along b and 7.2 + 9.6i along c."]}, "run_times": {"this_property": ["r²SCAN single point with independent-particle optics (5 atoms, 576 k-points, 288-point k-mesh for the optics, 91 bands, k·p interpolation between the k-points): 68 s on 4 vCPUs (AMD EPYC)."]}}